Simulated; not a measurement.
{"formula": "Fe5Zn2Ga", "space_group": "I4/mmm", "property": "orbital make-up of the electronic states", "method": {"name": "r²SCAN, with Löwdin's projections of the states", "program": "our DFT code", "known_error": "In our tests on 61 crystals, our DFT code and VASP agreed within 0.05 eV on a centre and 1 point on a share nine times in ten, but another choice of orbitals often changes a share by 10 to 60% of itself, and typically moves a centre by 0.1 eV, or by 0.3 for an early metal's d and 0.7 for a metal's p."}, "notes": ["Our DFT code projects the states on free atoms' orbitals, made orthogonal by Löwdin's method, and our own script averages over energy, so counts and shares are approximate.", "A shell's centre is the mean energy of the middle 80% of its filled states, over all its element's atoms, and its marks are the means around their 10% and 90% points. Its count includes its share of the bonds, so a formally empty shell has one too.", "In our tests against measurement (in arXiv:1505.05245 and arXiv:2007.11150), r²SCAN put the d states of Zn and Cd 1.6 to 3.2 eV too high.", "Energies are from the Fermi level, and states are counted down to −12 eV, or −17 for Zn 3d, Ga 4s and Ga 4p. A shell may have gaps between its marks, so its centre is a mean and needn't be a level. Weight in a distant band can pull a mark far out, and the centre too.", "Densities of states are of both spins, and are converged to about 5%, except beside narrow peaks and in dips. Those at the Fermi level are averaged over about 0.1 eV, so beside a steep edge they take in its tail.", "The rest of the states lies in shells that aren't named, such as most elements' outer s, or in no orbital, as between the atoms. Most metals' empty p shells aren't projected on, so their neighbours' counts and shares take in part of that weight.", "The remaining notes are on the crystal's structure and ground state.", "r²SCAN puts the magnetic metals Cr, Fe and Co too low in energy beside many of their compounds, so one that has been made can seem unstable, most of all where that element is among its competing phases.", "r²SCAN can give a metal moments that are too large, or that the real one lacks, and can choose the wrong order."], "values": {"filled_shells": {"Fe 3d": {"electrons_per_atom": 6.8, "centre_eV": -2.7, "lower_mark_eV": -4.6, "upper_mark_eV": -0.9}, "Zn 3d": {"electrons_per_atom": 9.9, "centre_eV": -7.66, "lower_mark_eV": -8.2, "upper_mark_eV": -7.0}, "Ga 4s": {"electrons_per_atom": 1.3, "centre_eV": -7.54, "lower_mark_eV": -9.8, "upper_mark_eV": -2.5}, "Ga 4p": {"electrons_per_atom": 2.8, "centre_eV": -3.97, "lower_mark_eV": -6.9, "upper_mark_eV": -1.2}}, "states_at_the_fermi_level_per_eV_per_atom": 0.43, "mean_states_per_eV_per_atom_in_ranges_from_the_fermi_level": {"−1.5 to 0 eV": 0.7, "−0.3 to 0 eV": 0.45, "0 to 0.3 eV": 0.39, "0 to 1.5 eV": 0.63}, "shares_at_the_fermi_level_percent": {"Fe 3d": 73, "Ga 4p": 7, "Ga 4s": 1, "Zn 3d": 1, "the rest": 18}, "states_at_the_fermi_level_per_eV_per_atom_of_its_element": {"Fe 3d": 0.5, "Zn 3d": 0.01, "Ga 4s": 0.038, "Ga 4p": 0.24}}, "structure": {"cell": {"a": 3.582, "c": 15.426}, "sites": [["Fe", "2a", 0, 0, 0], ["Fe", "8g", 0, 0.5, 0.1242], ["Zn", "4e", 0, 0, 0.2476], ["Ga", "2b", 0, 0, 0.5]], "relaxed_in": "r²SCAN", "starting_structure": "a calculated one from the Alexandria database"}, "ground_state": {"method": "r²SCAN", "program": "our DFT code", "energy_above_hull_meV_per_atom": 21, "magnetic_order": "ferromagnetic"}, "notes_on_the_results": {"notes": ["Within 1.5 eV of the Fermi level the density of states, per eV and atom and averaged over about 0.1 eV, is highest (1.34) at the lower end of that range. Within 1.5 eV of the Fermi level it is lowest (0.36) at +0.15 eV."]}, "run_times": {"this_property": ["Our DFT code, r²SCAN single point with density of states (8 atoms, 10×10×10 k-mesh, 19×19×19 k-mesh for the density of states, spin-polarised): 52 s on 16 vCPUs (AMD EPYC)."]}}